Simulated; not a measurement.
{"title": "First ligand exchange, on α-cristobalite SiO₂(101) with 4.9 NH₂ per nm²: SiH₂(NEt₂)₂ binds at N–H and loses NEt₂ as HNEt₂", "sort": "first ligand exchange", "process": "Steps of this sort occur in a precursor's half-cycle of atomic layer deposition. These molecules and this surface are one of many combinations that were calculated for comparison, and need not be a working process.", "equation": "N–H* + SiH₂(NEt₂)₂ → N–SiH₂(NEt₂)* + HNEt₂", "notation": "A star marks what is bound to the surface. NEt₂ is diethylamido.", "surface": "α-cristobalite SiO₂(101) with 4.9 NH₂ per nm²", "molecules": ["SiH₂(NEt₂)₂, bis(diethylamino)silane (BDEAS)", "HNEt₂, diethylamine"], "series": [{"series": "on several surfaces: SiH₂(NEt₂)₂ binds at X–H and loses NEt₂ as HNEt₂", "what_changes": "the surface", "here": "α-cristobalite SiO₂(101) with 4.9 NH₂ per nm²"}, {"series": "on α-cristobalite SiO₂(101) with 4.9 NH₂ per nm²: SiH₂L₂ binds at N–H and loses L as HL", "what_changes": "the ligand L", "here": "NEt₂"}], "method": {"slab": "The slab was cut from the bulk crystal, with two sheets of tetrahedra. Its lowest layers are held at the bulk's places, and their cut bonds are capped with H. Its top was annealed with the learned potential PET-MAD-S 1.6, and r²SCAN+rVV10 then chose among several forms. The cell has r²SCAN+rVV10's own lattice constants. Its top sheet keeps the crystal's tilts. In r²SCAN+rVV10 another pattern of tilts is lower, by 9 meV for each NH₂. For this record DFT relaxed all but the 40 held atoms of the slab's 120 (Si₃₂N₈H₂₄O₅₆), in a periodic cell of 12.86 by 12.86 Å at 99° (1.63 nm²) that is 27.5 Å high. Any DFT that went into making the slab beforehand, as for its lattice constants, was done in our DFT code, another plane-wave PAW code.", "dft": "Plane-wave PAW DFT in VASP 6.6.1, with a cutoff of 500 eV, the Γ point alone, Gaussian smearing of 0.01 eV and a dipole correction. Each gas is one molecule in a box, at the same cutoff. The PAW datasets are VASP's C_GW_new, H_GW, N_GW_new, O_GW_new and Si, whose projectors are applied in real space on slabs. Structures were converged on r²SCAN+rVV10's own forces, to 0.03 eV/Å unless a doubt says otherwise, by our optimiser, in which a learned potential only chooses the next point. Each energy is then a single point from a fresh start, with its total moment held at a whole number. Where a closed shell on a slab had orbitals that polarise easily, or a narrow gap, a start with opposed moments was tried too, and a triplet if that won, if the gap was narrow or, in r²SCAN+rVV10, if one atom had filled and empty levels close together. A molecule with a small gap was tried at other total moments. Other methods began from r²SCAN+rVV10's moments, and on a slab kept an open shell's total. The lowest state is given, and that search can miss a lower one. The values in HSE06-D3(BJ), rev-vdW-DF2 and RPBE are such single points on r²SCAN+rVV10's structures, and not those methods' own minima or saddles. RPBE has no dispersion term, so can put a state that dispersion binds, as it does a large adsorbed molecule, far too high. Short launches in RPBE start each run, seed its spins, and print the charges of r²SCAN+rVV10's orbitals, which they then hold still. Their energies and forces, of which VASP can warn, aren't used.", "search": "Paths were searched with the potential PET-MAD (PET-MAD-S 1.6, learned from r²SCAN without spin), with D3(BJ) added. From 8 choices of reacting atoms it relaxed 272 poses with the bonds half made, tried to climb from 35 of them to saddles, and drove the bonds from 20 other starts, and found 46 paths, repeats included. The choices were of these sorts: at an NH₂ bonded to one Si, with that group's own hydrogen; at an NH₂ bonded to one Si, whose proton is passed on by an NH₂ bonded to one Si. A second learned potential made 182 further searches for saddles and relaxed 200 poses of the adsorbed gas. The path that is given began as the second potential's proposal. 10 of the lowest paths were then tried in DFT. The record gives one that runs downhill from the gas if there is one, and otherwise the lowest, preferring those without side reactions. Each saddle has a negative curvature in DFT, and was followed down on both sides. A lower path, or another reaction altogether, may exist. Any barrier between the gas and the path's start wasn't searched for in DFT.", "clusters": "A value “on a cluster” is the slab's in HSE06-D3(BJ), plus the named method's less HSE06-D3(BJ)'s on C8H27N3Si2, which is cut from each structure around the reacting atoms, with H on its 3 cut bonds. A gas is its own cluster. Those runs are PySCF's, all-electron and scalar-relativistic (X2C), with density fitting and no counterpoise correction. The functionals are in x2c-TZVPPall with added diffuse functions, and the VV10 and rVV10 terms are evaluated on densities that were converged without them. Whatever the cluster leaves out, such as most of a molecule's binding by dispersion, stays the hybrid's. As a test of the cut, the change from r²SCAN+rVV10 to HSE06-D3(BJ) in the barrier differs by 0.02 eV between cluster and slab, or 2% of that value. In six other cases, ωB97M-V's values on a cluster lay a mean 0.07 eV (6%) from its values on the whole slab in our DFT code, mostly binding more, and 0.19 eV (25%) for one adsorption.", "zero_point_terms": "They are harmonic, from the vibrations of 15 atoms at and around the reacting bonds, with all the others held. Each is for r²SCAN+rVV10's own states, and needn't suit a method whose value is between others. None is given for a value whose free molecule isn't wholly among those atoms. DFT's are from central differences of 0.03 Å, which soften the turning of an X–H, so that a free H₂'s or HF's reads up to about 200i cm⁻¹. "}, "known_errors": ["This sort of step missed our check against measurements. Against 4 measured apparent activation energies, of silanes with silica's OH and of water with Al–CH₃, with zero-point terms added, r²SCAN+rVV10 was off by 0.27 eV on average (31% of their mean size), and too low in 2. On the same structures the error was 0.26 eV (30%) in HSE06-D3(BJ), 0.28 eV (33%) in rev-vdW-DF2, 0.48 eV (56%) in RPBE. Of 5 differences over 0.3 eV between those cases, r²SCAN+rVV10 had the right sign in 3, and was off by 0.45 eV (55%) on average. One reference was measured in supercritical CO₂, and one is our slope through two measured rates. No barrier of a metal precursor, or on a nitride, was checked. As a rough test of energies, one molecule's ligand exchanges in r²SCAN+rVV10 released this share of a whole cycle's measured heat, which includes the film's condensation: 72% for Al₂O₃. These checks, and any counts of repeated searches, are from calculations in our DFT code, another code. On our DFT code's structures for 81 cases, VASP's barriers and energies differed from that code's by a mean 0.016 eV in r²SCAN+rVV10 (1.4% of their mean size), by 0.009 eV or less in HSE06-D3(BJ) and RPBE (under 1%), and by 0.031 eV in rev-vdW-DF2 (3%). In the 38 quickest of 64 cases that were repeated whole, r²SCAN+rVV10's values differed by a median 0.013 eV (1%). But three of those searches ended with another path or site, and had values up to fourfold, or 1.5 eV, apart.", "In 97 random steps of this kind, searched with one potential, a second search with twice the tries found a path more than 0.1 eV lower, or one with no barrier, in 16, where barriers averaged 0.9 eV. Three slower ones hadn't ended, and neither search can find a mechanism that wasn't among its routes.", "In our DFT code, a finer k-mesh moved barriers and reaction energies by under 0.01 eV on average (under 1%), and by 0.17 eV at most.", "Energies are electronic ones, extrapolated to no smearing, with no zero-point, thermal or entropy terms and no spin–orbit coupling. They hold for this slab and coverage, and the slab's size wasn't varied for this case."], "reacting_bonds": {"site_and_mechanism": "at an NH₂ bonded to one Si, with that group's own hydrogen", "bonds_to_form": ["H107–N126", "Si121–N99"], "bonds_to_break": ["N99–H107"], "bonds_free_to_break_or_stay": ["Si121–N126"]}, "outcome": "Two saddles were found on the path.", "values": [{"quantity": "barrier", "definition": "The energy of saddle 1 less that of the adsorbed complex. It's the path's largest rise from a minimum to a later saddle. The path itself starts 0.17 eV above the latter, and no barrier between those two was calculated.", "eV": {"r²SCAN+rVV10": 1.42, "HSE06-D3(BJ)": 1.43, "rev-vdW-DF2": 1.35, "RPBE": 1.35, "ωB97M-V on a cluster": 1.5}, "agreement": "The slab's 3 methods with dispersion span 0.08 eV, or 6% of r²SCAN+rVV10's value.", "zero_point_term_to_add_eV": {"r²SCAN+rVV10": -0.05}}, {"quantity": "saddle's energy from the gas", "definition": "The energy of saddle 1 less that of the reactants apart. It's negative where the saddle lies below the gas's level.", "eV": {"r²SCAN+rVV10": 0.49, "HSE06-D3(BJ)": 0.47, "rev-vdW-DF2": 0.51, "RPBE": 1.99, "ωB97M-V on a cluster": 0.54}, "agreement": "The slab's 3 methods with dispersion agree on the sign, and span 0.04 eV, or 8% of r²SCAN+rVV10's value. RPBE, without dispersion, has the same sign as r²SCAN+rVV10."}, {"quantity": "reverse barrier", "definition": "The energy of saddle 1 less that of intermediate 3. It's the largest such rise on the way back from the path's end.", "eV": {"r²SCAN+rVV10": 1.44, "HSE06-D3(BJ)": 1.51, "rev-vdW-DF2": 1.36, "RPBE": 1.62, "ωB97M-V on a cluster": 1.57}, "agreement": "The slab's 3 methods with dispersion span 0.15 eV, or 10% of r²SCAN+rVV10's value.", "zero_point_term_to_add_eV": {"r²SCAN+rVV10": -0.07}}, {"quantity": "largest rise", "definition": "Each method's own largest rise from one state to a later one, between the reactants and the products, among the states that it calculated. In r²SCAN+rVV10 it's from the adsorbed complex to saddle 1.", "eV": {"r²SCAN+rVV10": 1.42, "HSE06-D3(BJ)": 1.43, "rev-vdW-DF2": 1.35, "RPBE": 1.99, "ωB97M-V on a cluster": 1.5}, "agreement": "The slab's 3 methods with dispersion span 0.08 eV, or 6% of r²SCAN+rVV10's value.", "zero_point_term_to_add_eV": {"r²SCAN+rVV10": -0.05}}, {"quantity": "adsorption energy", "definition": "The energy of the adsorbed complex less that of the reactants apart. It's negative where the gas binds, before it reacts. Only places near the reacting sites were searched.", "eV": {"r²SCAN+rVV10": -0.93, "HSE06-D3(BJ)": -0.96, "rev-vdW-DF2": -0.84, "RPBE": 0.64, "ωB97M-V on a cluster": -0.96}, "agreement": "The slab's 3 methods with dispersion agree on the sign, and span 0.12 eV, or 13% of r²SCAN+rVV10's value. RPBE, without dispersion, has the opposite sign to r²SCAN+rVV10."}, {"quantity": "reaction energy", "definition": "The energy of the products apart less that of the reactants apart. It's negative where the step releases energy. The surface after was relaxed from this path's end, and may not be in its lowest form.", "eV": {"r²SCAN+rVV10": -0.41, "HSE06-D3(BJ)": -0.49, "rev-vdW-DF2": -0.36, "RPBE": -0.06, "ωB97M-V on a cluster": -0.47}, "agreement": "The slab's 3 methods with dispersion agree on the sign, and span 0.13 eV, or 32% of r²SCAN+rVV10's value. RPBE, without dispersion, has the same sign as r²SCAN+rVV10."}, {"quantity": "reaction energy to the lowest product found", "definition": "The same equation's energy, to the lowest product of a separate search over sites and conformers, which a learned potential proposed and DFT relaxed. No path to that product was calculated. This case's series take this value. Its route or site, before it relaxed: at an NH₂ bonded to one Si, with that group's own hydrogen. In it N99 is bonded to H103, Si75 and Si121; Si121 is bonded to H123, H122, N126 and N99. It's the lower of the two in r²SCAN+rVV10, but in RPBE the product of the plain reaction energy lies lower.", "eV": {"r²SCAN+rVV10": -0.56, "HSE06-D3(BJ)": -0.64, "rev-vdW-DF2": -0.48, "RPBE": 0.1}, "agreement": "The slab's 3 methods with dispersion agree on the sign, and span 0.16 eV, or 29% of r²SCAN+rVV10's value. RPBE, without dispersion, has the opposite sign to r²SCAN+rVV10."}, {"quantity": "reaction energy before anything leaves", "definition": "The energy of the path's end less that of the reactants apart.", "eV": {"r²SCAN+rVV10": -0.79, "HSE06-D3(BJ)": -0.89, "rev-vdW-DF2": -0.7, "RPBE": 0.44, "ωB97M-V on a cluster": -0.87}, "agreement": "The slab's 3 methods with dispersion agree on the sign, and span 0.19 eV, or 24% of r²SCAN+rVV10's value. RPBE, without dispersion, has the opposite sign to r²SCAN+rVV10."}, {"quantity": "desorption energy of what leaves", "definition": "The energy of the products apart less that of the path's end. It includes the surface's relaxation afterwards, and no barrier to it was searched for.", "eV": {"r²SCAN+rVV10": 0.38, "HSE06-D3(BJ)": 0.4, "rev-vdW-DF2": 0.35, "RPBE": -0.5, "ωB97M-V on a cluster": 0.4}, "agreement": "The slab's 3 methods with dispersion agree on the sign, and span 0.05 eV, or 13% of r²SCAN+rVV10's value. RPBE, without dispersion, has the opposite sign to r²SCAN+rVV10."}], "rate_constants": {"about": "log₁₀ of rates in s⁻¹ over one saddle at one site, by harmonic transition-state theory. Each takes its method's energies, and r²SCAN+rVV10's quantum vibrations of the atoms that the zero-point terms cover, with those under 50 cm⁻¹ raised to that. The spread is that of the methods with dispersion. It isn't the whole error, since tunnelling, other paths, anharmonic motion and the other atoms' entropy are left out. None is given where a barrier is too low for the theory, or from a molecule that the method binds by under 3kT. They haven't been checked against measurements, and aren't rates of growth or etching.", "tables": [{"of": "From the adsorbed complex over saddle 1. The molecule can desorb instead, so this doesn't rank gases by how readily they react.", "rates": [{"celsius": 100, "log10_per_second": {"r²SCAN+rVV10": -6.2, "HSE06-D3(BJ)": -6.3, "rev-vdW-DF2": -5.2, "RPBE": null, "ωB97M-V on a cluster": -7.3}, "spread_in_decades": 2.1}, {"celsius": 200, "log10_per_second": {"r²SCAN+rVV10": -2.3, "HSE06-D3(BJ)": -2.4, "rev-vdW-DF2": -1.5, "RPBE": null, "ωB97M-V on a cluster": -3.2}, "spread_in_decades": 1.7}, {"celsius": 300, "log10_per_second": {"r²SCAN+rVV10": 0.3, "HSE06-D3(BJ)": 0.2, "rev-vdW-DF2": 0.9, "RPBE": null, "ωB97M-V on a cluster": -0.5}, "spread_in_decades": 1.4}, {"celsius": 400, "log10_per_second": {"r²SCAN+rVV10": 2.0, "HSE06-D3(BJ)": 2.0, "rev-vdW-DF2": 2.6, "RPBE": null, "ωB97M-V on a cluster": 1.4}, "spread_in_decades": 1.2}]}, {"of": "Backwards from intermediate 3 over saddle 1. The molecule can desorb instead, so this doesn't rank gases by how readily they react.", "rates": [{"celsius": 100, "log10_per_second": {"r²SCAN+rVV10": -6.1, "HSE06-D3(BJ)": -7.1, "rev-vdW-DF2": -5.0, "RPBE": null, "ωB97M-V on a cluster": -7.9}, "spread_in_decades": 2.9}, {"celsius": 200, "log10_per_second": {"r²SCAN+rVV10": -2.2, "HSE06-D3(BJ)": -3.0, "rev-vdW-DF2": -1.3, "RPBE": null, "ωB97M-V on a cluster": -3.6}, "spread_in_decades": 2.3}, {"celsius": 300, "log10_per_second": {"r²SCAN+rVV10": 0.4, "HSE06-D3(BJ)": -0.3, "rev-vdW-DF2": 1.1, "RPBE": null, "ωB97M-V on a cluster": -0.8}, "spread_in_decades": 1.9}, {"celsius": 400, "log10_per_second": {"r²SCAN+rVV10": 2.2, "HSE06-D3(BJ)": 1.6, "rev-vdW-DF2": 2.8, "RPBE": null, "ωB97M-V on a cluster": 1.2}, "spread_in_decades": 1.6}]}]}, "notes": ["Where two minima follow each other on the path, the saddle between them wasn't located. They can differ in conformation or in bonding.", "HSE06-D3(BJ)'s exact exchange is on VASP's coarser grid (PRECFOCK = Fast). "], "states": {"about": "All of these are r²SCAN+rVV10's, unless a key names another method. An atom's number is its place in the cell, and a bonded neighbour is any atom within about 1.3 times the sum of the covalent radii, which at a saddle can be a mere contact. Energies count from the surface before the step, with any arriving gas far away. An imaginary wavenumber is from DFT's curvature along a direction that the optimiser's model gave, so its size is roughly a lower limit. Stiff vibrations are the harmonic ones above 1300 cm⁻¹, of the atoms around the reacting bonds alone. A slab's gap and edges are those of the whole thin slab at its k-points, surface states and underside included, so they aren't the material's own. Where a molecule has no bound empty level, its LUMO is a state of its box. The dipole is the whole cell's, and is positive where its positive end is on top. Bader's charges are from VASP's smooth valence density, in basins that critic2 found, and in tests lay up to 0.23 e from those of our DFT code (about 6% of Si's, and 10% of H's). ", "in_order": [{"state": "the surface before the step", "is": "a minimum", "lengths_Å": {"N99–H107": 1.01}, "stiff_vibrations_per_cm": [1594, 3431, 3577], "bonded_neighbours_Å": {"N99": "H107 1.01, H103 1.02, Si75 1.71", "H107": "N99 1.01"}, "bader_charges_e": {"N99": -1.69, "H107": 0.44}, "gap_eV": {"r²SCAN+rVV10": 5.43, "HSE06-D3(BJ)": 6.01}, "band_edges_from_the_vacuum_eV": {"r²SCAN+rVV10": {"highest_filled": -5.93, "lowest_empty": -0.5}, "HSE06-D3(BJ)": {"highest_filled": -6.71, "lowest_empty": -0.71}}, "dipole_e_Å": 1.29}, {"state": "the arriving gas", "is": "a molecule of SiC₈H₂₂N₂", "lengths_Å": {"Si121–N126": 1.71}, "bonded_neighbours_Å": {"Si121": "H122 1.49, H123 1.49, N126 1.71, N141 1.71", "N126": "C127 1.46, C125 1.46, Si121 1.71"}, "bader_charges_e": {"Si121": 2.86, "N126": -1.57}, "homo_lumo_gap_eV": {"r²SCAN+rVV10": 4.8, "HSE06-D3(BJ)": 5.16}}, {"state": "the adsorbed complex", "is": "a minimum off the path, the lowest that was found with the gas whole, which may lie at another site", "energy_eV": -0.93, "lengths_Å": {"Si121–N126": 1.71, "N126–H107": 2.42, "N141–H117": 2.42}, "bonded_neighbours_Å": {"H107": "N99 1.02", "H117": "N109 1.02", "Si121": "H122 1.48, H123 1.50, N126 1.71, N141 1.73", "N126": "C127 1.46, C125 1.47, Si121 1.71", "N141": "C142 1.46, C140 1.47, Si121 1.73"}, "bader_charges_e": {"H107": 0.46, "H117": 0.46, "Si121": 2.84, "N126": -1.56, "N141": -1.54, "sum over the atoms from the gas": 0.02}, "gap_eV": {"r²SCAN+rVV10": 4.53, "HSE06-D3(BJ)": 4.99}, "dipole_e_Å": 1.26}, {"state": "the path's start", "is": "a minimum", "energy_eV": -0.76, "lengths_Å": {"H107–N126": 2.17, "Si121–N99": 3.47, "N99–H107": 1.02, "Si121–N126": 1.73}}, {"state": "saddle 1", "is": "a saddle", "energy_eV": 0.49, "lengths_Å": {"H107–N126": 1.12, "Si121–N99": 2.41, "N99–H107": 1.57, "Si121–N126": 1.87}, "angles_deg": {"N99–H107–N126": 142, "Si121–N126–H107": 85, "H107–N99–Si121": 59, "N126–Si121–N99": 72}, "imaginary_wavenumber_per_cm": 216, "bonded_neighbours_Å": {"N99": "H103 1.02, Si75 1.68", "H107": "N126 1.12", "Si121": "H122 1.47, H123 1.48, N141 1.73, N126 1.87", "N126": "H107 1.12, C127 1.48, C125 1.49, Si121 1.87"}, "bader_charges_e": {"N99": -1.83, "H107": 0.51, "Si121": 2.79, "N126": -1.44}, "gap_eV": {"r²SCAN+rVV10": 4.26, "HSE06-D3(BJ)": 4.7}, "dipole_e_Å": 1.41}, {"state": "intermediate 1", "is": "a minimum", "energy_eV": -0.68, "lengths_Å": {"H107–N126": 1.02, "Si121–N99": 1.76, "N99–H107": 3.11, "Si121–N126": 2.12}}, {"state": "intermediate 2", "is": "a minimum", "energy_eV": -0.74, "lengths_Å": {"H107–N126": 1.02, "Si121–N99": 1.76, "N99–H107": 3.1, "Si121–N126": 2.09}}, {"state": "saddle 2", "is": "a saddle", "energy_eV": -0.65, "lengths_Å": {"H107–N126": 1.02, "Si121–N99": 1.74, "N99–H107": 3.6, "Si121–N126": 2.62}, "angles_deg": {"N99–H107–N126": 82, "Si121–N126–H107": 102, "H107–N99–Si121": 56, "N126–Si121–N99": 110}, "bonded_neighbours_Å": {"N99": "H103 1.02, Si75 1.70, Si121 1.74", "H107": "N126 1.02", "Si121": "H123 1.49, H122 1.49, N141 1.74, N99 1.74", "N126": "H107 1.02, C127 1.46, C125 1.46"}, "bader_charges_e": {"N99": -2.03, "H107": 0.46, "Si121": 2.83, "N126": -1.19}, "gap_eV": {"r²SCAN+rVV10": 4.05, "HSE06-D3(BJ)": 4.55}, "dipole_e_Å": 1.09}, {"state": "intermediate 3", "is": "a minimum", "energy_eV": -0.95, "lengths_Å": {"H107–N126": 1.02, "Si121–N99": 1.72, "N99–H107": 5.57, "Si121–N126": 4.84}, "bonded_neighbours_Å": {"N99": "H103 1.02, Si75 1.71, Si121 1.72", "H107": "N126 1.02", "Si121": "H123 1.48, H122 1.49, N141 1.71, N99 1.72", "N126": "H107 1.02, C125 1.46, C127 1.46"}, "bader_charges_e": {"N99": -2.04, "H107": 0.43, "Si121": 2.85, "N126": -1.16}, "gap_eV": {"r²SCAN+rVV10": 4.4, "HSE06-D3(BJ)": 4.88}, "dipole_e_Å": 1.24}, {"state": "the path's end", "is": "a minimum", "energy_eV": -0.79, "lengths_Å": {"H107–N126": 1.02, "Si121–N99": 1.72, "N99–H107": 4.5, "Si121–N126": 3.74}, "bonded_neighbours_Å": {"N99": "H103 1.02, Si75 1.70, Si121 1.72", "H107": "N126 1.02", "Si121": "H123 1.48, H122 1.49, N141 1.72, N99 1.72", "N126": "H107 1.02, C127 1.46, C125 1.46"}, "bader_charges_e": {"N99": -2.05, "H107": 0.43, "Si121": 2.85, "N126": -1.17}, "gap_eV": {"r²SCAN+rVV10": 4.39, "HSE06-D3(BJ)": 4.88}, "dipole_e_Å": 1.21}, {"state": "the surface after the step", "is": "a minimum", "lengths_Å": {"Si121–N99": 1.72}, "stiff_vibrations_per_cm": [2190, 2199, 3394], "bonded_neighbours_Å": {"N99": "H103 1.02, Si75 1.71, Si121 1.72", "Si121": "H123 1.49, H122 1.49, N141 1.71, N99 1.72"}, "bader_charges_e": {"N99": -2.05, "Si121": 2.85}, "gap_eV": {"r²SCAN+rVV10": 4.41, "HSE06-D3(BJ)": 4.88}, "band_edges_from_the_vacuum_eV": {"r²SCAN+rVV10": {"highest_filled": -4.96, "lowest_empty": -0.55}, "HSE06-D3(BJ)": {"highest_filled": -5.62, "lowest_empty": -0.74}}, "dipole_e_Å": 1.23}, {"state": "the leaving gas", "is": "a molecule of C₄H₁₁N", "lengths_Å": {"H107–N126": 1.02}, "bonded_neighbours_Å": {"H107": "N126 1.02", "N126": "H107 1.02, C127 1.46, C125 1.46"}, "bader_charges_e": {"H107": 0.4, "N126": -1.16}, "homo_lumo_gap_eV": {"r²SCAN+rVV10": 5.1, "HSE06-D3(BJ)": 5.56}}]}, "structures": {"about": "Positions in Å of the reacting groups and the atoms that hold them, with the vacuum along +z. The slab is periodic in its plane, so two bonded atoms may be printed a cell apart. The minima and saddles are r²SCAN+rVV10's.", "the path's start": "Si75 8.71 4.27 12.36; N99 8.89 4.96 13.90; H103 8.62 5.94 13.97; H107 8.51 4.44 14.70; Si121 9.50 2.53 16.31; H122 9.91 2.33 14.90; H123 10.25 3.62 17.00; C124 6.02 1.42 16.43; C125 6.89 2.30 15.55; N126 7.88 3.10 16.29; C127 7.33 4.03 17.27; C128 6.37 5.05 16.67; H129 6.63 0.78 17.07; H130 5.36 2.01 17.08; H131 5.39 0.78 15.81; H132 7.45 1.67 14.84; H133 6.27 2.95 14.92; H134 6.82 3.49 18.08; H135 8.17 4.55 17.73; H136 5.48 4.58 16.25; H137 6.85 5.63 15.87; H138 6.04 5.75 17.45; C139 9.38 -1.41 16.81; C140 10.15 -0.19 16.31; N141 9.88 1.04 17.06; C142 10.03 0.96 18.51; C143 11.45 0.63 18.96; H144 8.31 -1.17 16.92; H145 9.74 -1.75 17.78; H146 9.49 -2.23 16.10; H147 11.23 -0.44 16.33; H148 9.90 0.00 15.26; H149 9.73 1.93 18.92; H150 9.33 0.23 18.94; H151 11.75 -0.36 18.63; H152 12.15 1.36 18.56; H153 11.52 0.65 20.06", "saddle 1": "Si75 8.77 4.27 12.42; N99 8.94 4.76 14.01; H103 8.84 5.77 14.15; H107 7.75 4.10 14.78; Si121 9.34 3.26 15.86; H122 9.83 2.52 14.70; H123 9.86 4.51 16.48; C124 6.06 1.67 16.64; C125 6.71 2.29 15.42; N126 7.50 3.52 15.70; C127 6.86 4.50 16.61; C128 5.58 5.07 16.03; H129 6.79 1.50 17.44; H130 5.25 2.29 17.04; H131 5.64 0.71 16.35; H132 7.40 1.57 14.97; H133 5.97 2.53 14.65; H134 6.70 4.04 17.59; H135 7.59 5.31 16.75; H136 4.81 4.30 15.89; H137 5.78 5.51 15.05; H138 5.18 5.84 16.69; C139 9.15 -0.40 17.27; C140 10.06 0.71 16.77; N141 9.61 2.07 17.08; C142 9.47 2.39 18.49; C143 10.75 2.23 19.30; H144 8.14 -0.30 16.86; H145 9.07 -0.40 18.36; H146 9.55 -1.37 16.96; H147 11.07 0.54 17.16; H148 10.13 0.64 15.68; H149 9.14 3.43 18.56; H150 8.67 1.79 18.96; H151 11.08 1.19 19.34; H152 11.56 2.82 18.86; H153 10.60 2.57 20.33", "saddle 2": "Si75 8.71 4.25 12.42; N99 8.82 4.89 13.99; H103 8.87 5.91 14.06; H107 5.49 3.79 14.80; Si121 8.41 4.06 15.47; H122 7.85 2.79 14.92; H123 8.00 5.18 16.36; C124 6.16 2.99 17.99; C125 5.46 2.90 16.64; N126 5.80 4.01 15.75; C127 5.26 5.32 16.11; C128 3.76 5.48 15.88; H129 7.25 3.03 17.86; H130 5.85 3.87 18.56; H131 5.92 2.11 18.59; H132 5.79 1.99 16.13; H133 4.37 2.81 16.79; H134 5.51 5.51 17.16; H135 5.82 6.06 15.53; H136 3.18 4.73 16.43; H137 3.51 5.38 14.82; H138 3.42 6.47 16.22; C139 9.36 0.95 16.92; C140 10.15 2.05 16.20; N141 9.66 3.39 16.47; C142 10.10 3.97 17.73; C143 11.48 4.61 17.67; H144 8.32 0.97 16.59; H145 9.37 1.09 18.01; H146 9.78 -0.04 16.71; H147 11.21 1.98 16.49; H148 10.11 1.86 15.13; H149 9.37 4.72 18.04; H150 10.10 3.19 18.51; H151 12.23 3.91 17.29; H152 11.47 5.48 17.01; H153 11.80 4.94 18.66", "the path's end": "Si75 8.70 4.30 12.34; N99 8.83 5.05 13.86; H103 8.98 6.06 13.86; H107 4.50 4.94 15.06; Si121 8.23 4.46 15.37; H122 7.26 3.40 15.00; H123 7.65 5.60 16.11; C124 5.54 4.11 18.10; C125 4.79 3.91 16.79; N126 4.62 5.16 16.05; C127 3.50 5.97 16.51; C128 2.14 5.49 16.02; H129 6.54 4.51 17.92; H130 5.02 4.81 18.76; H131 5.63 3.16 18.64; H132 5.36 3.22 16.16; H133 3.82 3.42 17.01; H134 3.53 6.00 17.61; H135 3.65 7.00 16.18; H136 1.93 4.46 16.34; H137 2.10 5.52 14.93; H138 1.34 6.14 16.41; C139 9.08 1.32 16.79; C140 9.89 2.43 16.14; N141 9.38 3.77 16.43; C142 9.80 4.35 17.70; C143 11.18 4.99 17.65; H144 8.05 1.34 16.41; H145 9.04 1.43 17.87; H146 9.50 0.34 16.56; H147 10.94 2.37 16.46; H148 9.91 2.29 15.05; H149 9.06 5.10 18.00; H150 9.78 3.57 18.48; H151 11.94 4.28 17.30; H152 11.18 5.84 16.96; H153 11.49 5.35 18.64"}, "run_times": ["search for the step's paths with the learned potential PET-MAD and D3(BJ) (153 atoms): 9,048 s on 16 vCPUs (AMD EPYC).", "first guesses at the step's saddles with the learned potential PET-MAD and D3(BJ) (153 atoms): 757 s on 16 vCPUs (AMD EPYC).", "searches for saddles and their ends with a learned potential, and not DFT, 3 runs (153 atoms): 43 to 212 s each on one shared H100.", "relaxations with a learned potential, and not DFT, 2 runs (137 to 153 atoms): 37 s each on one shared H100.", "checks of the proposed structures with the learned potential PET-MAD and D3(BJ), 2 runs (153 atoms): 212 to 235 s each on 8 vCPUs (AMD EPYC, Intel Xeon).", "search for the lowest product with the learned potential PET-MAD and D3(BJ) (153 atoms): 679 s on 16 vCPUs (AMD EPYC).", "single points of a molecule or a capped cluster in HSE06-D3(BJ), ωB97M-V, r²SCAN+rVV10, in a triple-zeta basis, in PySCF, 3 runs (7 to 24 atoms): 22 to 196 s each on 8 vCPUs (AMD EPYC).", "single points of a molecule or a capped cluster in HSE06-D3(BJ), ωB97M-V, r²SCAN+rVV10, in a triple-zeta basis, in PySCF, 6 runs (33 to 40 atoms): 239 to 411 s each on 16 vCPUs (AMD EPYC)."]}